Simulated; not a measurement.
{"formula": "Na3La2(BO3)3", "space_group": "Amm2", "property": "second-order optical susceptibility", "method": {"name": "r²SCAN perturbation theory to third order, for the electrons at low frequency with the ions held", "program": "The DFT code, with our own scripts for the figures over directions", "known_error": "In our tests on 17 crystals with gaps over 1.5 eV in r²SCAN, a main entry was typically 15% from the one measured with infrared light and at worst 3 times it, in NaNO₂, and small entries were far rougher."}, "notes": ["The response has local fields but no excitons, and keeps r²SCAN's own gap, which is about 4.4 eV on its k-mesh, though a mesh can miss the band edges.", "d is half of χ⁽²⁾, in Voigt's notation with x, y and z along a, b and c. Symmetry, and Kleinman's at low frequency, gives the entries that aren't listed, and all change sign in the inverted crystal.", "A powder's d is Kurtz and Perry's root mean square over orientations, which ignores phase matching. The largest d is a size, without its sign.", "Miller's ratio is the powder's d over the cube of the mean linear susceptibility.", "The remaining notes are on the crystal's structure and ground state.", "The gap in r²SCAN is typically 20 to 30% too narrow, by our tests."], "caution": "The crystal's structure or ground state is in some doubt; see the notes after the results.", "values": {"powder_d_pm_per_V": 1.25, "largest_d_with_pump_and_harmonic_polarised_alike_pm_per_V": 1.79, "light_polarised_for_that_d": "along c", "d_pm_per_V": {"d33": 1.79, "d31": -1.73, "d32": -0.54}, "refractive_indices_for_light_polarised": {"along a": 1.752, "along b": 1.726, "along c": 1.729}, "miller_ratio_pm_per_V": 0.154}, "structure": {"cell": {"a": 5.145, "b": 11.321, "c": 7.293}, "sites": [["Na", "2a", 0, 0, 0], ["Na", "2a", 0, 0, 0.4152], ["Na", "2b", 0.5, 0, 0.664], ["La", "4e", 0.5, 0.2128, 0.2892], ["B", "2b", 0.5, 0, 0.0614], ["B", "4d", 0, 0.215, 0.6118], ["O", "2b", 0.5, 0, 0.252], ["O", "4d", 0, 0.1744, 0.1923], ["O", "4e", 0.5, 0.1048, 0.9691], ["O", "8f", 0.233, 0.1586, 0.5774]], "relaxed_in": "r²SCAN", "starting_structure": "a calculated one from the Materials Project"}, "ground_state": {"method": "r²SCAN", "program": "dft", "energy_above_hull_meV_per_atom": 0, "magnetic_order": "none"}, "notes_on_the_results": {"notes": ["The remaining notes are on the crystal's structure and ground state.", "In a separate calculation of its elastic constants at 0 K, a strain lowered the structure's energy, so it came out mechanically unstable. These values are for it undistorted."]}, "run_times": {"this_property": ["r²SCAN DFPT Raman tensors and χ⁽²⁾ with their ground state (17 atoms, 3×3×3 k-mesh, 4×4×4 k-mesh for the density and further k-points of its own for the field's response): 38 s on 16 vCPUs (AMD EPYC)."]}}